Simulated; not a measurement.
{"material": "amorphous Zr₅₇Si₂₆Hf₁₇ oxide", "nominal_atomic_percent": {"Hf": 5.67, "O": 66.67, "Si": 8.67, "Zr": 19.0}, "how_its_cells_were_made": "The learned potential PET-MAD-S 1.6 cooled 6 melts of about 100 atoms (starting temperature 3900 to 4500 K) at 87 to 98 K/ps, with its pressure corrected to DFT's, to 45% of their starting temperature, and then to 300 K in a few ps. VASP, in r²SCAN+rVV10 without spin, then relaxed each glass's atoms and volume at 0 K. Springs kept the hot anions from pairing. So fast a quench leaves more disorder than a real glass has, and the composition may really crystallise or unmix.", "cell": "Number 6 of 6. One cell's values scatter about the glass's.", "atoms_in_the_cell": {"Hf": 6, "O": 66, "Si": 8, "Zr": 19}, "structure": {"method": "A learned potential's quench, last relaxed in r²SCAN+rVV10 by our DFT code.", "cubic_cell_side_angstrom": 10.799, "positions_angstrom": {"Hf": [[2.29, 9.56, 8.56], [2.41, 0.03, 2.51], [2.61, 2.35, 8.03], [0.58, 0.94, 5.81], [4.07, 1.2, 10.67], [7.06, 3.5, 4.3]], "O": [[5.55, 10.46, 10.19], [0.33, 10.33, 1.9], [6.73, 7.21, 6.01], [1.44, 1.37, 3.82], [8.68, 4.61, 4.78], [1.69, 7.79, 7.87], [0.52, 6.01, 6.85], [8.72, 4.13, 0.21], [7.87, 9.74, 5.51], [1.18, 9.44, 10.3], [0.98, 5.14, 10.66], [3.19, 0.6, 8.89], [1.43, 7.29, 4.36], [1.58, 10.02, 6.53], [9.56, 0.1, 9.58], [7.68, 3.41, 2.41], [10.69, 10.09, 4.58], [9.8, 8.83, 7.3], [2.25, 4.41, 7.62], [2.84, 9.41, 4.0], [8.81, 6.34, 2.31], [2.61, 1.52, 6.1], [5.02, 3.2, 3.76], [9.61, 7.07, 5.27], [2.74, 4.06, 2.33], [7.97, 9.03, 10.42], [4.46, 5.8, 6.68], [10.76, 2.38, 0.01], [4.28, 3.23, 7.08], [8.12, 6.64, 10.61], [5.33, 9.49, 4.91], [4.04, 0.76, 3.56], [1.88, 8.44, 1.89], [3.72, 6.95, 3.04], [7.85, 1.72, 8.46], [9.53, 0.64, 6.72], [6.36, 9.76, 1.69], [7.57, 9.7, 7.95], [0.78, 1.61, 7.87], [6.26, 5.3, 4.0], [2.94, 2.95, 9.97], [9.91, 3.83, 8.15], [6.85, 3.71, 6.42], [4.0, 9.24, 7.1], [0.2, 3.13, 5.5], [3.71, 8.76, 9.63], [2.89, 4.45, 4.99], [3.47, 6.22, 9.56], [5.25, 1.97, 1.43], [10.42, 6.79, 9.42], [2.45, 1.49, 1.19], [5.79, 7.39, 8.55], [8.36, 6.1, 7.67], [6.4, 4.45, 9.1], [7.88, 1.67, 0.43], [8.78, 9.56, 2.74], [6.59, 1.26, 3.73], [9.52, 1.22, 3.15], [5.41, 0.68, 6.7], [5.54, 2.18, 9.68], [5.34, 7.81, 0.34], [5.45, 4.8, 1.19], [10.19, 7.97, 0.99], [6.92, 7.92, 3.22], [0.15, 3.73, 2.32], [3.84, 10.18, 1.14]], "Si": [[10.02, 10.49, 3.16], [2.5, 7.92, 3.37], [5.19, 1.77, 3.03], [8.78, 10.02, 6.83], [5.19, 9.43, 0.61], [4.56, 7.4, 9.68], [3.48, 4.56, 6.49], [0.64, 8.96, 0.92]], "Zr": [[1.53, 6.01, 8.79], [7.96, 8.04, 1.41], [5.98, 8.87, 6.76], [7.62, 0.17, 9.91], [6.85, 9.94, 3.72], [8.72, 7.68, 8.94], [1.43, 3.4, 3.95], [4.48, 5.1, 2.87], [9.3, 2.56, 1.62], [7.99, 6.56, 4.26], [9.78, 4.85, 6.53], [0.49, 7.93, 6.03], [6.63, 3.57, 0.17], [3.69, 10.61, 5.67], [9.91, 1.95, 8.94], [6.09, 2.28, 7.68], [6.35, 5.57, 7.46], [1.65, 3.4, 0.69], [9.81, 5.77, 0.49]]}}, "density": {"method": "The volume that VASP's r²SCAN+rVV10 gave after the learned potential's quench.", "known_error": "It was 4% from the measured density (root mean square) in 45 oxide glasses and dense films.", "g_per_cm3": 5.39}, "thermal_conductivity": {"method": "Calculated by the harmonic theory of Allen and Feldman, in r²SCAN+rVV10 without spin, by our plane-wave PAW DFT code. That relaxed the cell's atoms again at its volume, to 0.003 eV/Å, and found its force constants by perturbation theory, at 500 eV and Γ. They were interpolated to 4×4×4 wavevectors, with the long-ranged forces of the Born charges. A mode's diffusivity sums its couplings to the others by the heat flux, and we gave that sum's delta function a Gaussian's standard deviation of 1.2 meV, which is four spacings of the lower half of the modes. The modes have Bose–Einstein statistics, and the structure is frozen at every temperature. Anharmonicity, the long free paths of sound waves, any electrons' heat and a film's interfaces are left out.", "known_error": "It usually reads low, and it failed its check on films. For about 55 bulk oxide glasses at room temperature, it gave a median 0.8 of the measured value, and 0.65 to 1.1 for eight in ten. About a quarter of those were measured as diffusivities, which we multiplied by our own heat capacities. For 19 oxide and nitride films the median was 0.8 too, but that range was 0.5 to 1.6, and it predicted the changes between one laboratory's films no better than assuming none. In–Zn and In–Ga–Zn oxides read 0.45 to 0.75, and no oxide of Hf or Zr could be checked. Other temperatures are nearly unchecked, and the cold values can be much lower still, as Si₃N₄'s was at 100 K.", "at_300_k_w_per_m_k": 0.835, "along_x_y_and_z_at_300_k_w_per_m_k": [0.849, 0.771, 0.885], "by_temperature_w_per_m_k": {"100 K": 0.411, "150 K": 0.573, "200 K": 0.691, "250 K": 0.774, "300 K": 0.835, "400 K": 0.913, "500 K": 0.958, "600 K": 0.985}}, "dielectric_response": {"method": "Perturbation theory in r²SCAN+rVV10 by our DFT code, on a shifted 2×2×2 mesh, with the ions' part from the harmonic modes at Γ. One soft mode can dominate that part in a cell.", "known_error": "These weren't themselves checked against measurements. In 356 oxide cells both constants were a median 2% above those of a method in VASP, whose static constant erred by about 25% against measured oxides. That one was 1.6 to 1.8 times too high for five of nine films with much La or Zr, and only 0.4 to 0.6 of the four highest measured constants, those of Nb₂O₅, SrTa₂O₆, LaLuO₃ and a bismuth borate.", "electronic_dielectric_constant": 4.01, "static_dielectric_constant": 18.4, "mean_born_charges_e": {"Hf": 5.04, "O": -2.37, "Si": 3.58, "Zr": 5.13}}, "run_times": ["r²SCAN+rVV10 relaxation, perturbation theory with a field and Allen–Feldman sums in our DFT code (99 atoms): 538 s on 16 vCPUs (AMD EPYC)."]}